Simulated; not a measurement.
{"reaction": "SF2 → SF + F", "what": "Loss of F from sulfur difluoride as a radical, in the gas", "about": "Each species is calculated as one uncharged molecule in vacuum, in its lowest form found, whatever its form in a real solid, liquid or vapour. Molecules are chosen to fill series, and some have never been made.", "series": ["Loss of F from MF2 as a radical, in the gas", "Loss of X from SX2 as a radical, in the gas", "Loss of F from SFₙ as a radical, in the gas"], "method": {"program": "The DFT code, in Gaussian basis sets, with all electrons and scalar relativity (X2C).", "structures": "Shapes, conformers and spins were searched with the learned potential OrbMol-v2. The lowest few of each spin were then relaxed in PBE0-D3(BJ), which also gave the harmonic vibrations. That used x2c-TZVPPall on C and H, and the energies' basis on other atoms.", "energies": "Single points on those structures, each with a search for lower electronic states, in x2c-TZVPPall (quadruple zeta from K on) with added diffuse functions, and with no counterpoise correction. Open shells are unrestricted, and so is a singlet where that lowers it. Each species has the spin that is lowest in ωB97M-V, which is the main method. ωB97M(2) is a double hybrid.", "CCSD(T)": "On restricted Hartree–Fock orbitals, in x2c-TZVPPall, plus MP2's change on going to x2c-QZVPPall with added diffuse functions. Hf to Hg instead have cc-pwCVTZ-PP and cc-pwCVQZ-PP, with core potentials. The valence is correlated, with any shells just under it, and the rest is frozen. It isn't extrapolated to a complete basis.", "thermal_terms": "An ideal gas at 1 bar, of rigid rotors with PBE0-D3(BJ)'s unscaled harmonic vibrations. The entropy of modes under about 100 cm⁻¹ is damped by Grimme's formula. Only one conformer counts, so entropies and free energies of floppy molecules are rough. All the methods share these terms, and the spin–orbit shift.", "charges_and_bond_orders": "Intrinsic charges and spin populations come from the DFT code's own form of intrinsic atomic orbitals, and bond orders are Wiberg–Mayer indices in similar orbitals.", "spin_orbit_coupling": "Only degenerate radicals' first-order lowering is counted, from their PBE0 orbitals, or for a free atom from the DFT code's built-in PBE atom."}, "check_against_measurements": "This reaction counts as unchecked, as the check had too few cases like it. On 36 measured main-group bond enthalpies (nearly all to H, halogens or alkyls, and none of them to Ga or In), ωB97M-V is off by a mean of 10 kJ/mol (3.1%), and passes the marks that were set beforehand.", "check_of_the_search": "Of 139 random reactions that were searched again, with 2.5 times the effort and other random starts, 0 of 263 species and 2 of 32 saddles came out over 4 kJ/mol lower. The largest fall in a barrier was 41 kJ/mol (13%). The reaction enthalpies moved by a mean of 0.1 kJ/mol (0.04%). That leaves out 1 whose repeat hadn't ended.", "products_less_reactants": {"enthalpy_at_298_K_kJ_per_mol": {"ωB97M-V": 379.0, "PBE0-D3(BJ)": 364.7, "r²SCAN-D4": 371.0, "ωB97M(2)": 371.9, "CCSD(T)": 367.1}, "agreement": "The 5 values agree on its sign. They span 14 kJ/mol, or 4% of ωB97M-V's.", "its_parts_kJ_per_mol": {"ωB97M-V electronic energy": 385.4, "spin–orbit shift": -4.2, "PBE0-D3(BJ) zero-point energy": -7.1, "heating to 298 K": 4.7}, "PBE0-D3(BJ)_entropy_at_298_K_J_per_mol_K": 126, "ωB97M-V_Gibbs_energy_at_1_bar_kJ_per_mol": {"298 K": 341, "500 K": 315, "700 K": 289}, "D3(BJ)_dispersion's_part_of_PBE0's_value_kJ_per_mol": 1.2}, "the_broken_bond_in_PBE0-D3(BJ)": {"ligand": "F", "distances_Å": {"S–F": 1.592}, "bond_order": 0.81, "relaxed_force_constant_N_per_m": 493, "ligand's_intrinsic_charge_e": -0.43, "ligand's_Bader_charge_e": -0.66, "electronic_energy_to_part_the_unrelaxed_fragments_kJ_per_mol": 371, "their_relaxation_afterwards_kJ_per_mol": {"the rest": 0, "the ligand": 0}}, "ceilings_on_the_rate": {"method": "A rough ceiling, as no path was searched: the equilibrium constant, times the rate at which the two products would rejoin if every collision of hard spheres 5 Å across did so, and at most kT/h. A barrier to rejoining, a change of spin or the need to line up makes the real rate lower, perhaps by powers of ten. It's the forward rate alone, in the high-pressure limit, so a small molecule at a reactor's pressure can be far slower, and a surface far faster. The rates aren't checked against measurements, and an error of 10 kJ/mol changes one 8-fold at 300 °C. The methods share their entropies, whose error can be tenfold too, and isn't in the spread.", "200 °C": {"log10_of_the_rate_per_s": {"ωB97M-V": -25.2, "PBE0-D3(BJ)": -23.6, "r²SCAN-D4": -24.3, "ωB97M(2)": -24.4, "CCSD(T)": -23.9}, "spread_across_methods_in_powers_of_ten": 1.6, "in_ωB97M-V": {"set_by": "the products' parting", "ΔH_kJ_per_mol": 381, "log10_of_the_prefactor_of_exp(−ΔH/RT)_per_s": 16.8}}, "300 °C": {"log10_of_the_rate_per_s": {"ωB97M-V": -17.9, "PBE0-D3(BJ)": -16.6, "r²SCAN-D4": -17.2, "ωB97M(2)": -17.2, "CCSD(T)": -16.8}, "spread_across_methods_in_powers_of_ten": 1.3, "in_ωB97M-V": {"set_by": "the products' parting", "ΔH_kJ_per_mol": 381, "log10_of_the_prefactor_of_exp(−ΔH/RT)_per_s": 16.9}}, "400 °C": {"log10_of_the_rate_per_s": {"ωB97M-V": -12.8, "PBE0-D3(BJ)": -11.7, "r²SCAN-D4": -12.1, "ωB97M(2)": -12.2, "CCSD(T)": -11.8}, "spread_across_methods_in_powers_of_ten": 1.1, "in_ωB97M-V": {"set_by": "the products' parting", "ΔH_kJ_per_mol": 382, "log10_of_the_prefactor_of_exp(−ΔH/RT)_per_s": 16.9}}}, "species": [{"species": "SF2", "name": "sulfur difluoride", "formula": "F2S", "spin": "singlet", "starts_relaxed": {"by the learned potential": 8, "by DFT, until clearly higher": 3}, "in_PBE0-D3(BJ)": {"bonds_to_the_centre": [{"ligand": "F", "count": 2, "distances_Å": {"S–F": 1.592}, "bond_order": 0.81, "relaxed_force_constant_N_per_m": 493, "ligand's_intrinsic_charge_e": -0.43}], "angles_degrees": {"F–S–F": [99]}, "centre's_charge_e": {"intrinsic": 0.86, "Bader": 1.32}, "dipole_moment_D": 0.98, "highest_filled_level_eV": -7.26, "orbital_gap_eV": 5.42, "zero_point_energy_kJ_per_mol": 12.2, "entropy_at_298_K_J_per_mol_K": 258, "strongest_harmonic_infrared_bands_[cm⁻¹,km/mol]": [[354, 4], [828, 149], [857, 80]], "atoms_Å": "S 0.000 0.000 0.000; F -1.575 -0.025 -0.231; F 0.363 -1.386 -0.693"}}, {"species": "SF", "name": "sulfur monofluoride", "formula": "FS", "spin": "doublet", "⟨S²⟩_in_ωB97M-V": 0.752, "starts_relaxed": {"by the learned potential": 8, "by DFT, until clearly higher": 1}, "in_PBE0-D3(BJ)": {"bonds_to_the_centre": [{"ligand": "F", "count": 1, "distances_Å": {"S–F": 1.596}, "bond_order": 0.93, "relaxed_force_constant_N_per_m": 518, "ligand's_intrinsic_charge_e": -0.4}], "centre's_charge_e": {"intrinsic": 0.4, "Bader": 0.64}, "centre's_intrinsic_spin_population": 0.91, "dipole_moment_D": 0.71, "highest_filled_level_eV": -7.27, "orbital_gap_eV": 2.9, "zero_point_energy_kJ_per_mol": 5.1, "entropy_at_298_K_J_per_mol_K": 225, "strongest_harmonic_infrared_bands_[cm⁻¹,km/mol]": [[858, 93]], "atoms_Å": "S 0.000 0.000 0.000; F -0.127 0.192 1.579"}}, {"species": "F", "name": "fluorine atom", "formula": "F", "smiles": "[F]", "spin": "doublet", "⟨S²⟩_in_ωB97M-V": 0.752}], "run_times": ["search over shapes, conformers and spins, with the learned potential OrbMol-v2, 2 runs (2 to 3 atoms): 10 to 12 s each on 4 vCPUs (AMD EPYC).", "PBE0-D3(BJ) relaxations and vibrations, in the DFT code, 3 runs (1 to 3 atoms): 4 to 17 s each on 4 vCPUs (AMD EPYC).", "single points in four functionals, with PBE0's charges and bond orders, in the DFT code, 3 runs (1 to 3 atoms): 3 to 15 s each on 4 vCPUs (AMD EPYC).", "CCSD(T) in a triple-zeta basis, and MP2 in a quadruple-zeta one, in the DFT code, 3 runs (1 to 3 atoms): 4 to 8 s each on 4 vCPUs (AMD EPYC).", "PBE0-D3(BJ) single points of the two unrelaxed fragments, in the DFT code (2 atoms): 7 s on 4 vCPUs (AMD EPYC)."]}